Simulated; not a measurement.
{"formula": "Sc3Zr", "space_group": "P6_3/mmc", "property": "plasma frequency and Fermi velocity", "method": {"name": "r²SCAN", "program": "The DFT code and BoltzTraP2 26.3.1", "known_error": "In our tests on 28 metals, its plasma frequencies missed the measured ones by 13% in the median and were mostly too high, most of all in the magnets Fe and FeSn, at 1.7 and 2.6 times the measured."}, "notes": ["BoltzTraP2 interpolated the bands from 240 irreducible k-points. The sums over the Fermi surface are at 300 K, without spin–orbit coupling. The plasma frequency is Drude's, unscreened. All electrons are taken to have one mean free path λ, which isn't calculated. Correlations that make electrons heavier are left out.", "These are the figures of the magnetic order that is given, and can change much with that order.", "The remaining notes are on the crystal's structure and ground state.", "r²SCAN can give a metal moments that are too large, or that the real one lacks, and can choose the wrong order."], "values": {"plasma_frequency_eV": 2.82, "rms_fermi_velocity_1e5_m_per_s": 2.54, "resistivity_times_mean_free_path_1e-16_ohm_m2": 17.2, "lowest_plasma_frequency_eV": 2.03, "highest_plasma_frequency_eV": 3.95, "resistivity_times_mean_free_path_along_best_axis_1e-16_ohm_m2": 9.36, "resistivity_times_mean_free_path_along_worst_axis_1e-16_ohm_m2": 29.7, "spin_polarisation_of_current_percent": -49}, "structure": {"cell": {"a": 6.57, "c": 5.198}, "sites": [["Sc", "6h", 0.8327, 0.6654, 0.25], ["Zr", "2c", "1/3", "2/3", 0.25]], "relaxed_in": "r²SCAN", "starting_structure": "a calculated one from the Alexandria database"}, "ground_state": {"method": "r²SCAN", "program": "dft", "energy_above_hull_meV_per_atom": 36, "magnetic_order": "ferromagnetic"}, "notes_on_the_results": {"notes": ["The plasma frequency is 2.03 eV in the ab plane and 3.95 along c, with a root mean square of 2.82.", "The resistivity times λ is 29.7 × 10⁻¹⁶ Ω m² in the ab plane and 9.36 along c, with a harmonic mean of 17.2.", "The mean plasma frequency is 1.42 eV for the majority spin and 2.43 eV for the minority spin, which add in squares. In these sums the two spins have 0.31 and 0.83 states per eV and atom, with root-mean-square velocities of 2.44 and 2.58 × 10⁵ m/s. With one relaxation time, the current's spin polarisation is 49%, in favour of the minority spin.", "The remaining notes are on the crystal's structure and ground state.", "Another structure of this formula, one from OQMD in space group Pmmn, lies 7 meV per atom below the crystal."]}, "run_times": {"this_property": ["r²SCAN single point with band energies, 5 runs (8 atoms, 640 k-points, spin-polarised): from 7 s (bands at 98 k-points) to 29 s (bands at 320 k-points) on 16 vCPUs, summing to 92 s.", "BoltzTraP2, band interpolation and Boltzmann transport, 3 runs (8 atoms): from 6 s (17 bands, 40 irreducible k-points) to 8 s (19 bands, 240 irreducible k-points) on 4 vCPUs (AMD EPYC), summing to 20 s.", "Together these used 26 vCPU-minutes."]}}